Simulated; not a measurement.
{"formula": "Ti5GaSb2", "space_group": "I4/mcm", "property": "Mössbauer parameters", "of": {"nucleus": "121Sb"}, "method": {"name": "r²SCAN", "program": "dft", "known_error": "In our tests its isomer shifts missed 16 measured ones by 0.5 mm/s on average, and its quadrupole couplings missed 83 measured ones of various elements, three of them Sb's, by 10% in the median."}, "notes": ["The parameters are for atoms at rest. Velocities are for the γ ray of 37.13 keV. The coupling is eQVzz, for the ground level's tabulated quadrupole moment Q of −543 mb (Stone, IAEA, INDC(NDS)-0833, 2021).", "The isomer shift is against InSb, from the density at the nucleus by a straight line that is fitted to the measured shifts of 16 sites. In our tests that line put InSb itself at +0.47 mm/s, and not at zero. How well it ranks similar crystals hasn't been tested.", "Spin–orbit coupling is left out, which can move the gradients at and beside Sb. In our tests it moved some heavy elements' by next to nothing, and Bi's in Bi₂Se₃ by over half."], "structure": {"cell": {"a": 10.426, "c": 5.185}, "sites": [["Ti", "4b", 0, 0.5, 0.25], ["Ti", "16k", 0.0746, 0.2165, 0], ["Ga", "4a", 0, 0, 0.25], ["Sb", "8h", 0.1638, 0.6638, 0]], "relaxed_in": "r²SCAN", "starting_structure": "a calculated one from the Materials Cloud three-dimensional crystals database, as copied in the data set Massive Atomic Diversity"}, "values": {"sites": {"Sb": {"isomer_shift_mm_per_s": 2.28, "quadrupole_coupling_mm_per_s": -5.6, "Vzz_1e21_V_per_m2": 12.8, "asymmetry": 0.72, "Vzz_axis": "along c"}}}, "ground_state": {"method": "r²SCAN", "program": "dft", "energy_above_hull_meV_per_atom": 0, "magnetic_order": "none"}, "notes_on_the_results": {"notes": ["By Löwdin's projections, Sb's valence shell holds 1.51 s and 3.86 p electrons, of which the p orbital along the axis of Vzz holds 1.25 electrons, and the two across it 1.30 each on average. These counts move charge from anions to cations, so they compare only between sites with like neighbours, and to about 0.03 electron. In our tests an imbalance of under 0.2 electron followed the gradient poorly. In a few test crystals an s electron was worth about −19 mm/s of shift, and a p electron +1."]}, "run_times": {"this_property": ["r²SCAN single point with electric field gradients (16 atoms, 648 k-points): 16 s on 16 vCPUs (AMD EPYC).", "r²SCAN single point with electric field gradients (16 atoms, 320 k-points): 24 s on 4 vCPUs (AMD EPYC).", "r²SCAN single point (16 atoms, 320 k-points): 42 s on 4 vCPUs (AMD EPYC).", "Together these used 8.7 vCPU-minutes."]}}